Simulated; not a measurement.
{"film": "amorphous In–Ga–Zn oxide (In:Ga:Zn = 10:1:1)", "defect": "one added H", "method": "Plane-wave PAW DFT in VASP 6.6.1, with the potentials In_d, Ga_d_GW, Zn, O and H, at 450 eV, in a periodic amorphous cell of about 72 metal atoms, made self-consistent at the one k-point (¼, ¼, ¼). Each run begins with a rough one in PBEsol, which in a charged cell gives a BRMIX warning, as it starts from neutral atoms. Every run is a single point at a structure that r²SCAN relaxed in our DFT code, in a cell that a learned potential had quenched. A defect's structure is a minimum from a search about one site. It needn't be the lowest there, nor its charge the stable one. The cell has one defect for about 100 O, and a uniform background cancels any charge. Its O are matched to the perfect film's by the least movement, which also names any vacant site, and a distance from the defect is from the nearest of that site and its H. r²SCAN and LAK are meta-GGAs, and HSE06 is a screened hybrid. A shift is a core electron's binding energy, as XPS sees it, less its element's mean in the perfect cell. An initial-state shift has no hole, and is that of the depth of r²SCAN's 1s level, for the metals too. A shift with the hole comes from the cost in total energy of taking an electron from one atom's O 1s, In 3d, Ga 2p or Zn 2p shell and out of the cell, while the valence electrons relax, without spin, and the atoms and the other core electrons are held. That cost less the 1s level's depth is set against its mean over eight O, or two atoms of that metal, drawn at random from the perfect cell, and the difference is added to the initial-state shift. A defect's cell is aligned with the perfect one on the levels of the half of the atoms that lie furthest from the defect. The atoms described are any hydroxyl's O, the nearest metal to any H on metal and, where electrons are trapped, the nearby metal or pair of metals whose spheres gain most s electrons in r²SCAN. Beside an H, those must also match the metals that hold the electrons in our DFT code. If that leaves no O or no metal, the most changed one is added, which is that within 4 Å whose 1s level the defect moves most, up or down. In, Ga and Zn count as bonded to O within 2.65, 2.35 and 2.5 Å, and to H within 2.45, 2.2 and 2.25, and H to O within 1.3.", "film's_making": "The film is modelled by 7 cubic, periodic and stoichiometric cells of 177 atoms, with no surface and no hydrogen of their own. A learned potential cooled each from a melt, at 30 K/ps from 1,900 to 700 K, at no pressure. Most compositions were cooled more slowly, but those like this one then tend to crystallise. 1 more of this film's cells was dropped for beginning to crystallise. r²SCAN relaxed the cells to zero pressure, though a cube keeps a shear stress of about 1 GPa, and aged them: it put a vacancy (neutral, and +2) or a proton at each O, or a hydride beside each metal atom, relaxed, undid that and relaxed again, and kept any form that was over 0.04 eV lower with no O–O or metal–metal bond. A wider search can still find lower ones. A sputtered or ALD film isn't made so, and its structure may differ.", "known_errors": "An initial-state shift can have the wrong sign beside a defect: in our first 450 or so defects, r²SCAN's hole added 0.4 to 1.0 eV at a hydroxyl, and took 0.3 to 1.0 eV from a metal with trapped electrons, 0.2 ± 0.1 from a hydride's metal and 0.1 ± 0.2 from an O beside a vacancy. Beside a charged defect that was alone, with no free carriers, the shifts would be roughly 0.2 eV higher for each positive charge and lower for each negative one, which can be 100% of them, and that isn't added. The few drawn atoms leave the zero of the shifts with a hole unsure by about 0.04 eV, or 8% of a shift of 0.5 eV. In five defects' cells, a cutoff of 600 eV or four k-points moved r²SCAN's shifts by at most 0.01 eV, or 2% of their mean size. Between gases, such shifts were within about 5% of those of PySCF with all electrons, though each metal had only two or three gases. No larger cell was tried, and no second code has repeated a film.", "lab_check": "Against hydroxyls' measured O 1s shifts in eight crystalline hydroxides and oxyhydroxides, r²SCAN's were 14% (0.16 eV) off on average, mostly too small, which passes our bar of 25%. LAK's and HSE06's were 12% off. In amorphous InGaZnO₄, ZnGa₂O₄ and ZnAl₂O₄, seven separations of O 1s from a metal's line, less the same in that metal's own oxide, were 92% (0.23 eV) off in r²SCAN, which misses that bar, though the sources themselves scatter by 0.1 to 0.3 eV. The shifts of metal–metal bonds in GaSe and InSe had the right sign and were 33% too small, but are too few for a test. No shift at a vacancy or a hydride was checked.", "series": "XPS shifts: added H atoms in amorphous In–Ga–Zn oxide (In:Ga:Zn = 10:1:1)", "cell": {"name": "cell 3, site 150", "atoms_with_no_defect": "In60 Ga6 Zn6 O105", "side_Å": 13.24, "film's_density_g/cm³": 6.57}, "charge": "−1", "hydrogen_is": "a hydroxyl", "atoms_within_4_Å_of_the_defect_or_described_below,_by_their_numbers_in_this_cell,_xyz_in_Å": "H 177: 0.00 0.00 0.00; O 154: -0.53 0.82 -0.04; O 127: 1.21 -1.15 0.87; Zn 68: 0.13 -2.26 -0.40; Ga 65: -2.11 0.46 -1.01; O 102: -1.41 -1.22 -1.70; In 41: 0.67 0.15 2.47; In 13: 0.94 2.40 -0.36; O 164: 1.28 -1.72 -1.83; In 26: 2.81 -0.44 -0.29; O 133: -1.28 -0.70 2.54; O 150: 2.40 1.29 -1.26; O 147: 1.25 2.04 1.87; O 161: -1.52 -2.87 0.41; O 170: -3.52 -0.26 0.05; O 134: -2.84 2.25 -0.13; In 22: -0.12 -1.29 -3.40; O 82: 0.65 0.66 -3.60; In 38: -2.91 -1.74 1.58; O 77: -2.37 1.18 -2.71; O 86: -0.25 3.38 -1.71; O 78: 3.63 0.46 1.47; In 49: -1.70 3.52 1.24", "about_this_form": ["In r²SCAN this form's highest filled level lies over the conduction edge or within 0.3 eV of it, so in a larger cell the band may take its electrons.", "The perfect film here is a lower form of the cell, to which the search for this defect led, though the drawn atoms are the first form's.", "Its H is bonded as at charge +1, and metals nearby trap the two further electrons. Except in Ga-rich films with no In, such forms nearly always lie over their site's form at +1 in HSE06, even with the Fermi level at the conduction edge.", "The film doesn't go back once this defect is undone, so its changes include a lasting rearrangement."], "atoms": [{"line": "O 1s of atom 154", "is": "a hydroxyl's O", "neighbours_(and_how_many_O_each_metal_has)": "Ga at 1.89 Å (5 O), In at 2.18 Å (5 O); H at 0.976 Å", "from_the_defect_Å": 0.98, "in_the_perfect_film": "Ga at 1.85 Å (5 O), In at 2.17 Å (5 O), In at 2.21 Å (6 O)", "moved_from_there_Å": 0.52, "initial-state_shift_in_r²SCAN_eV": 1.03, "of_which_the_change_from_the_perfect_film_eV": 1.44, "shift_with_the_hole_eV": {"r²SCAN": 1.81, "LAK": 1.96, "HSE06": 1.78}}, {"line": "In 3d of atom 49", "is": "a metal with a share of the trapped electrons", "neighbours": "O at 2.10, 2.19, 2.29 and 2.38 Å; nearest metal Ga at 3.05 Å", "from_the_defect_Å": 4.1, "in_the_perfect_film": "O at 2.09, 2.12, 2.16, 2.21, 2.31 and 2.31 Å; nearest metal In at 3.16 Å", "moved_from_there_Å": 0.94, "s_electrons_gained_in_r²SCAN": 0.22, "initial-state_shift_in_r²SCAN_eV": 0.59, "of_which_the_change_from_the_perfect_film_eV": 0.56, "shift_with_the_hole_eV": {"r²SCAN": -0.38, "LAK": -0.41, "HSE06": -0.51}}], "other_atoms_within_4_Å": {"columns": "the atom (and its neighbours), its distance from the defect in Å, its initial-state shift in r²SCAN, and the change in that from the perfect film, in eV", "rows": ["O 127 (In3Zn) 1.89 0.07 0.38", "Zn 68 (5 O) 2.29 0.01 0.37", "Ga 65 (5 O) 2.38 0.20 0.54", "O 102 (In2GaZn) 2.52 -0.26 0.04", "In 41 (5 O) 2.57 -0.01 0.18", "In 13 (5 O) 2.60 0.01 0.04", "O 164 (In3Zn) 2.82 -0.41 0.16", "In 26 (5 O) 2.86 -0.25 0.26", "O 133 (In4) 2.93 -0.04 0.12", "O 150 (In2Zn) 3.00 -0.45 0.14", "O 147 (In4) 3.03 0.32 0.26", "O 161 (In3Zn) 3.27 -0.30 -0.34", "O 170 (In3Ga) 3.52 0.31 0.59", "O 134 (In3Ga) 3.63 0.18 0.40", "In 22 (6 O) 3.64 0.00 0.29", "O 82 (In2Zn) 3.72 -0.58 0.11", "In 38 (6 O) 3.74 -0.33 0.19", "O 77 (In2Ga) 3.79 0.27 -0.04", "O 86 (In2Ga, was In3Ga) 3.80 0.03 0.18", "O 78 (In3) 3.95 -0.07 -0.08"]}, "initial-state_shifts_in_r²SCAN_of_the_cell's_104_O_other_than_a_hydroxyl's": {"mean_change_from_the_perfect_film_of_the_13_within_4_Å_eV": 0.15, "greatest_eV": {"here": 0.85, "at_the_same_sites_in_the_perfect_film": 0.88}, "number_over_+0.8_eV": {"here": 2, "at_the_same_sites_in_the_perfect_film": 1}}, "rough_addition_to_the_shifts_beside_the_defect_if_it_were_alone,_with_no_background_or_free_carriers,_as_a_point_charge_in_the_film's_calculated_static_permittivity_eV": -0.18, "mean_seconds_for_one_hole_on_16_vCPUs,_with_the_last_two_starting_from_r²SCAN's_orbitals": {"the start in PBEsol": 302, "r²SCAN": 483, "LAK": 619, "HSE06": 2562}, "run_times": ["r²SCAN ground state, with core levels and field gradients, in VASP, 2 runs (177 to 178 atoms): 689 to 760 s each on 16 vCPUs (AMD EPYC, Intel Xeon).", "single points with a core hole in r²SCAN, then LAK, then HSE06, in VASP, 2 runs (178 atoms): 3,828 to 4,108 s each on 16 vCPUs (Intel Xeon).", "LAK ground state, with core levels and field gradients, in VASP (178 atoms): 1,011 s on 16 vCPUs (AMD EPYC).", "HSE06 ground state, with core levels and field gradients, in VASP (178 atoms): 4,226 s on 16 vCPUs (AMD EPYC)."]}